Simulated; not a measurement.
{"formula": "Ti4FeRu5", "space_group": "P4/mmm", "property": "plasma frequency and Fermi velocity", "method": {"name": "r²SCAN", "program": "The DFT code and BoltzTraP2 26.3.1", "known_error": "In our tests on 28 metals, its plasma frequencies missed the measured ones by 13% in the median and were mostly too high, most of all in the magnets Fe and FeSn, at 1.7 and 2.6 times the measured."}, "notes": ["BoltzTraP2 interpolated the bands from 3322 irreducible k-points. The sums over the Fermi surface are at 300 K, without spin–orbit coupling. The plasma frequency is Drude's, unscreened. All electrons are taken to have one mean free path λ, which isn't calculated. Correlations that make electrons heavier are left out.", "These are the figures of the magnetic order that is given, and can change much with that order.", "The remaining notes are on the crystal's structure and ground state.", "r²SCAN puts the magnetic metals Cr, Fe and Co too low in energy beside many of their compounds, so one that has been made can seem unstable, most of all where that element is among its competing phases.", "r²SCAN can give a metal moments that are too large, or that the real one lacks, and can choose the wrong order."], "caution": "The crystal's structure or ground state is in some doubt; see the notes after the results.", "structure": {"cell": {"a": 3.06, "c": 15.16}, "sites": [["Ti", "2g", 0, 0, 0.194], ["Ti", "2g", 0, 0, 0.3979], ["Fe", "1a", 0, 0, 0], ["Ru", "1d", 0.5, 0.5, 0.5], ["Ru", "2h", 0.5, 0.5, 0.0974], ["Ru", "2h", 0.5, 0.5, 0.2985]], "relaxed_in": "r²SCAN", "starting_structure": "a calculated one from the Alexandria database"}, "values": {"plasma_frequency_eV": 3.97, "rms_fermi_velocity_1e5_m_per_s": 5.97, "resistivity_times_mean_free_path_1e-16_ohm_m2": 19.7, "lowest_plasma_frequency_eV": 2.68, "highest_plasma_frequency_eV": 4.47, "resistivity_times_mean_free_path_along_best_axis_1e-16_ohm_m2": 15.4, "resistivity_times_mean_free_path_along_worst_axis_1e-16_ohm_m2": 44.2}, "ground_state": {"method": "r²SCAN", "program": "dft", "energy_above_hull_meV_per_atom": 8, "magnetic_order": "antiferromagnetic", "kind_of_order_is_decided_in_this_method": false}, "notes_on_the_results": {"notes": ["The plasma frequency is 4.47 eV in the ab plane and 2.68 along c, with a root mean square of 3.97. On their own k-mesh, these sums have 0.24 states per eV and atom at the Fermi level.", "The resistivity times λ is 15.4 × 10⁻¹⁶ Ω m² in the ab plane and 44.2 along c, with a harmonic mean of 19.7.", "The remaining notes are on the crystal's structure and ground state.", "The magnetic order is undecided, since the lowest states are too close to rank with confidence."]}, "run_times": {"this_property": ["r²SCAN single point with band energies, 31 runs (20 atoms, 338 k-points, spin-polarised): from 41 s (bands at 42 k-points) to 2.3 min (bands at 160 k-points) on 16 vCPUs (AMD EPYC), summing to 44 min.", "BoltzTraP2, band interpolation and Boltzmann transport, 5 runs (20 atoms, 32 bands): from 7 s (42 irreducible k-points) to 30 s (1,328 irreducible k-points) on 4 vCPUs (AMD EPYC), summing to 72 s.", "BoltzTraP2, band interpolation and Boltzmann transport (20 atoms, 32 bands, 3,322 irreducible k-points): 66 s on 32 vCPUs (AMD EPYC).", "Together these used 12 vCPU-hours."]}}